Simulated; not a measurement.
{"formula": "Ba3AgF7", "space_group": "Cmcm", "property": "refractive index and optical absorption", "method": {"name": "r²SCAN by independent particles, moved to HSE06's gap, without excitons, local fields, phonons or spin–orbit coupling", "program": "dft", "known_error": "In our tests on 54 crystals with direct gaps over 1.2 eV, it missed the refractive index measured below the gap by 3% on average, while Abbe numbers were about a quarter too high, and absorption near the edge was often only half the measured."}, "notes": ["The onsets rest on HSE06's gap, which is too narrow in such halides, and leave out excitons, which lower a real edge and so take back part of that error. In our tests on five, that gap lay from 1.5 eV under the measured edge of absorption to 0.3 above it.", "The remaining notes are on the crystal's structure and ground state.", "r²SCAN puts Cu's and Ag's filled d levels too high, so such a compound's gap is typically 1 to 2 eV too narrow, and can close."], "caution": "Some of these results are doubtful; see the notes after them.", "structure": {"cell": {"a": 12.986, "b": 7.383, "c": 8.133}, "sites": [["Ag", "4a", 0, 0, 0], ["Ba", "4b", 0, 0.5, 0], ["Ba", "8g", 0.2041, 0.1261, 0.25], ["F", "4c", 0, 0.156, 0.25], ["F", "8g", 0.1248, 0.4539, 0.25], ["F", "16h", 0.1472, 0.1992, 0.5616]], "relaxed_in": "r²SCAN", "starting_structure": "a calculated one from the Alexandria database"}, "values": {"refractive_index_at_long_wavelengths": 1.58, "electronic_permittivity": 2.5, "refractive_index_at_589_nm": 1.59, "refractive_index_at_589_nm_by_polarisation": {"along a": 1.6, "along b": 1.58, "along c": 1.59}, "birefringence_at_long_wavelengths": 0.018, "birefringence_at_589_nm": 0.019, "abbe_number": 72, "onset_of_direct_absorption_at_1_per_μm_eV": 5.71, "onset_above_band_gap_eV": 0.95, "onset_of_direct_absorption_at_10_per_μm_eV": 7.63, "direct_absorption_at_589_nm_per_μm": 0, "efficiency_of_an_ideal_solar_cell_0.5_μm_thick_by_direct_absorption_percent": 0.0}, "ground_state": {"method": "r²SCAN", "program": "dft", "energy_above_hull_meV_per_atom": 79, "magnetic_order": "none"}, "notes_on_the_results": {"notes": ["Every transition is moved up by 1.40 eV, which makes the least direct gap 4.80 eV, as in HSE06. The band gap in HSE06 is 4.76 eV, and without phonons nothing is absorbed between the two.", "The transition across r²SCAN's least direct gap, at Γ, is forbidden or nearly so: its Kane energy 2|p|²/m is under 0.01 eV. The first transition at that point whose mean Kane energy is 1 eV or more lies 2.58 eV higher.", "Direct absorption that is under 1 per μm, but can still matter in a thick piece, begins at the least direct gap of 4.80 eV.", "Some polarisation reaches 1 per μm at 5.63 eV, but from 6.54 to 6.71 eV none does, and only at 6.82 eV do they all. By axis, it is first reached at 5.76 eV along a, 6.71 eV along b and 5.63 eV along c. In between, the strongest absorption falls back to 0.81 per μm, at 6.59 eV.", "Up to 12 eV, the mean ε₂, smoothed by 0.1 eV, has peaks of 0.16 at 6.1 eV, 1.2 at 8.7 eV and 2.9 at 11.1 eV.", "A weaker band lies below the main absorption, and the onset at 1 per μm may be either's.", "The remaining notes are on the crystal's structure and ground state.", "The crystal's relaxation moved far from the starting structure."]}, "run_times": {"this_property": ["HSE06 single point with band energies (22 atoms, 3×3×3 k-mesh, bands at 6 k-points): 28 s on 16 vCPUs (AMD EPYC).", "r²SCAN single point with independent-particle optics (22 atoms, 48 k-points, 206 bands, k·p interpolation between the k-points): 84 s on 4 vCPUs (AMD EPYC).", "r²SCAN single point with independent-particle optics (22 atoms, 48 k-points, 1 k-point for the optics, 68 empty bands): 37 s on 4 vCPUs (AMD EPYC).", "Together these used 16 vCPU-minutes."]}}